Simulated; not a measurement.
{"film": "amorphous Ga–Zn oxide (Ga:Zn = 1:2)", "defect": "an oxygen vacancy", "method": "Plane-wave PAW DFT in VASP 6.6.1, with the potentials In_d, Ga_d_GW, Zn, O and H, at 450 eV, in a periodic amorphous cell of about 72 metal atoms, made self-consistent at the one k-point (¼, ¼, ¼). Each run begins with a rough one in PBEsol, which in a charged cell gives a BRMIX warning, as it starts from neutral atoms. Every run is a single point at a structure that r²SCAN relaxed in our DFT code, in a cell that a learned potential had quenched. A defect's structure is a minimum from a search about one site. It needn't be the lowest there, nor its charge the stable one. The cell has one defect for about 100 O, and a uniform background cancels any charge. Its O are matched to the perfect film's by the least movement, which also names any vacant site, and a distance from the defect is from the nearest of that site and its H. r²SCAN and LAK are meta-GGAs, and HSE06 is a screened hybrid. A quadrupole coupling, as NMR sees it, is C_Q = eQV_zz/h, where V_zz is the largest principal value in size of the electric field gradient at the nucleus, with the atoms at rest and no spin. η is that tensor's asymmetry, from 0 to 1, and near 1 the sign of C_Q means little. Q is 2.85783 for ²H, −25.58 for ¹⁷O, 772 for ¹¹⁵In, 107 for ⁷¹Ga and 122 for ⁶⁷Zn, in mb (Pyykkö, Mol. Phys. 116, 1328, 2018), the last good to 8%. The cores are frozen, so their polarisation is left out. The atoms described are any H, any hydroxyl's O, the nearest metal to any H on metal and, where electrons are trapped, the nearby metal or pair of metals whose spheres gain most s electrons in r²SCAN. Beside an H, those must also match the metals that hold the electrons in our DFT code. If that leaves no O or no metal, the most changed one is added, which is that within 4 Å whose 1s level the defect moves most, up or down. In, Ga and Zn count as bonded to O within 2.65, 2.35 and 2.5 Å, and to H within 2.45, 2.2 and 2.25, and H to O within 1.3.", "film's_making": "The film is modelled by 7 cubic, periodic and stoichiometric cells of 156 atoms, with no surface and no hydrogen of their own. A learned potential cooled each from a melt, at 30 K/ps from 1,900 to 700 K, at no pressure. Most compositions were cooled more slowly, but those like this one then tend to crystallise. 1 more of this film's cells was dropped for beginning to crystallise. r²SCAN relaxed the cells to zero pressure, though a cube keeps a shear stress of about 1 GPa, and aged them: it put a vacancy (neutral, and +2) or a proton at each O, or a hydride beside each metal atom, relaxed, undid that and relaxed again, and kept any form that was over 0.04 eV lower with no O–O or metal–metal bond. A wider search can still find lower ones. A sputtered or ALD film isn't made so, and its structure may differ.", "known_errors": "Against PySCF's r²SCAN with all electrons in 11 small molecules, the gradients at In, Ga and Zn were on average 10 to 12% too small with the usual potentials, and 2 to 4% with semicore ones, which free the next s and p shells. With either they were about 4% too small at O, and 3% too large at H. In four cells of amorphous InGaZnO₄, semicore potentials raised In's by 10%, Ga's by 9% and Zn's by 4%. No value here is corrected for that. In five defects' cells with the usual potentials, a cutoff of 600 eV or four k-points moved an element's in r²SCAN by under 1% on average. No larger cell was tried, and no second code has repeated a film.", "lab_check": "Against seven measured couplings of Zn, Ga and O in crystalline oxides and hydroxides, r²SCAN's median miss was 20%, which misses our bar of 15%, LAK's 20% and HSE06's 18%. r²SCAN's were 20 to 26% too small at three Ga, 43% at the one Zn, and up to 17% too large at three O. With semicore potentials, which we tried afterwards, its median miss was 18%. We found none at In or H, or in a film.", "series": "Quadrupole couplings: oxygen vacancies in amorphous Ga–Zn oxide (Ga:Zn = 1:2)", "cell": {"name": "cell 2, site 95", "atoms_with_no_defect": "Ga24 Zn48 O84", "side_Å": 12.45, "film's_density_g/cm³": 5.14}, "charge": "+2", "metals_about_the_vacant_site_in_the_perfect_film": "GaZn2", "atoms_within_4_Å_of_the_defect_or_described_below,_by_their_numbers_in_this_cell,_xyz_in_Å": "the vacant site: 0.00 0.00 0.00; Zn 69: -0.45 -2.21 -1.05; Zn 43: 1.13 2.14 -0.74; O 95: 0.17 -1.15 -2.53; O 153: 2.09 1.73 0.86; Ga 3: 2.28 0.16 1.71; O 148: -0.59 -1.94 2.06; O 89: -1.17 1.99 2.05; Ga 21: 1.36 0.27 -2.79; O 128: 0.45 1.84 -2.57; O 83: 2.36 -1.61 1.45; O 72: -2.28 -2.37 -0.72; O 124: 2.80 0.90 -1.73; O 73: 1.13 0.50 3.20; Ga 11: -1.70 2.93 0.59; O 131: -0.19 3.46 -0.30; O 92: -3.01 1.87 -0.15; O 147: 2.62 -1.93 -1.45; O 112: 0.45 -3.68 -0.03; O 97: -2.80 0.14 -2.57; Zn 40: 2.42 -2.99 0.09; Zn 56: -2.36 -1.52 2.65; Ga 10: 0.20 2.10 3.24; Zn 30: 0.14 -1.21 3.72", "about_this_form": ["The film doesn't go back once this defect is undone, so its changes include a lasting rearrangement."], "nuclei": [{"nucleus": "¹⁷O of atom 73", "is": "the most changed O within 4 Å", "neighbours_(and_how_many_O_each_metal_has)": "Ga at 1.86 Å (4 O), Ga at 1.91 Å (4 O), Zn at 2.05 Å (4 O), Zn at 2.05 Å (4 O)", "from_the_defect_Å": 3.43, "in_the_perfect_film": "Ga at 1.83 Å (4 O), Ga at 1.84 Å (4 O), Zn at 1.97 Å (4 O)", "moved_from_there_Å": 0.41, "in_the_perfect_film_in_r²SCAN": {"C_Q_MHz": 3.94, "η": 0.66}, "C_Q_MHz": {"r²SCAN": -2.57, "LAK": -2.44, "HSE06": -2.7}, "η": {"r²SCAN": 0.36, "LAK": 0.44, "HSE06": 0.3}}, {"nucleus": "⁶⁷Zn of atom 43", "is": "the most changed metal within 4 Å", "neighbours": "O at 1.91, 1.92, 1.98 and 2.31 Å; nearest metal Ga at 2.78 Å", "from_the_defect_Å": 2.52, "in_the_perfect_film": "O at 1.95, 1.97, 1.98, 2.11 and 2.38 Å; nearest metal Ga at 2.68 Å", "moved_from_there_Å": 0.63, "in_the_perfect_film_in_r²SCAN": {"C_Q_MHz": 22.9, "η": 0.31}, "C_Q_MHz": {"r²SCAN": 54.2, "LAK": 55.2, "HSE06": 54.3}, "η": {"r²SCAN": 0.2, "LAK": 0.2, "HSE06": 0.22}}], "other_atoms_within_4_Å": {"columns": "the atom (and its neighbours), its distance from the defect in Å, C_Q in MHz in the perfect film in r²SCAN, the same here in r²SCAN, LAK and HSE06, and η here in r²SCAN", "rows": ["Zn 69 (3 O, was 4 O) 2.49 -26.2 42.7 43.7 43.4 0.35", "O 95 (GaZn3) 2.78 -2.43 -2.75 -2.56 -2.90 0.82", "O 153 (GaZn2, was GaZn3) 2.85 2.76 6.02 5.77 6.14 0.33", "Ga 3 (4 O) 2.86 27.8 -33.3 -33.3 -35.0 0.50", "O 148 (GaZn2) 2.89 -2.97 3.15 -2.93 -3.28 0.99", "O 89 (Ga2Zn) 3.09 5.07 -4.37 -4.07 -4.58 0.92", "Ga 21 (4 O) 3.12 22.8 24.5 24.5 25.3 0.69", "O 128 (GaZn2) 3.19 4.60 4.75 4.39 4.95 0.21", "O 83 (GaZn2) 3.21 4.44 -4.79 -4.54 -4.92 0.68", "O 72 (GaZn2) 3.36 5.16 5.06 4.62 5.30 0.12", "O 124 (Ga2Zn2) 3.41 3.75 4.56 4.33 4.69 0.27", "Ga 11 (4 O) 3.44 -10.9 11.5 11.6 12.2 0.96", "O 131 (GaZn2, was GaZn3) 3.48 2.23 3.29 3.11 3.41 0.76", "O 92 (Ga2Zn) 3.55 5.82 5.56 5.02 5.79 0.20", "O 147 (GaZn2) 3.56 5.68 5.29 4.94 5.48 0.63", "O 112 (Ga2Zn2) 3.71 -3.34 -2.74 2.66 -2.85 0.98", "O 97 (Ga2Zn) 3.80 5.77 5.68 5.31 5.88 0.45", "Zn 40 (4 O) 3.84 21.9 -25.5 -25.7 -26.8 0.73", "Zn 56 (4 O) 3.86 29.5 28.4 29.0 28.9 0.67", "Ga 10 (4 O) 3.87 19.9 -21.9 -21.9 -23.0 0.82", "Zn 30 (4 O) 3.91 26.9 30.2 30.7 30.6 0.59"]}, "run_times": ["r²SCAN ground state, with core levels and field gradients, in VASP, 2 runs (155 to 156 atoms): 469 to 499 s each on 16 vCPUs (Intel Xeon).", "LAK ground state, with core levels and field gradients, in VASP (155 atoms): 544 s on 16 vCPUs (AMD EPYC).", "HSE06 ground state, with core levels and field gradients, in VASP (155 atoms): 2,028 s on 16 vCPUs (Intel Xeon)."]}